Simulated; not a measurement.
{"material": "GaN with In on 33.3% of the cation sites, as a (0001) film at +2% biaxial strain", "series": ["GaN with 16 X on cation sites, in a cell of 48 formula units, as a film at +2% strain: the element X changes", "GaN with n In on cation sites, in a cell of 48 formula units, as a film at +2% strain: the number n changes", "GaN with 16 In on cation sites, in a cell of 48 formula units, as a film: the strain changes"], "method": "Plane-wave PAW DFT in our DFT code, with static nuclei, in a neutral periodic cell of 48 formula units, Ga32In16N48. Structures were searched with the learned potential PET-MAD, which also proposed the steps, and relaxed on r²SCAN+rVV10's forces at the k-point (¼, ¼, ¼). Values in r²SCAN, PBEsol and LDA are each relaxed again in that functional, on its own lattice, and HSE06's are single points on the r²SCAN+rVV10 structures. Energies, gaps and charges are taken on four k-points that include Γ, after a search for lower electronic states, which also tries spin in the main method, and in the others if the gap is narrow. A gap is between the last filled and the first empty level there, a defect's included. The smooth cutoff is centred at 570 eV, or 510 eV in HSE06. The film is a bulk cell with no surfaces, whose plane is held at this strain from the same composition's stress-free wurtzite phase (positive is tensile). Its height is free. The cations are in one fixed quasi-random arrangement. Coordinations are Hoppe's effective ones, with their weighted bond lengths. The layered structure is the wurtzite's own cell, relaxed with each column's mean buckling held at zero, so it needn't be a minimum. Two cells' levels are lined up by the mean electrostatic potential at their N atoms. There is no vibrational, surface or interface energy.", "known_errors": ["The checks against measurements give mean differences, for r²SCAN+rVV10 unless another method is named. Our marks were set beforehand. A value's is in brackets, and changes between compositions or stresses have to be within 50% of their size, with 80% going the right way.", "The lattice constant a, against AlScN and GaScN films: 0.8% off on 13 values (mark 1%); the changes are 31% off; 9 of 9 go the right way. This met our marks.", "The ratio c/a, against AlScN, AlBN, GaScN and ZnMgO films: 0.9% off on 20 values (mark 1.5%); the changes are 33% off; 12 of 12 go the right way. This met our marks.", "The HSE06 gap, against AlScN, AlBN, AlYN and ZnMgO films: 12% off on 13 values (mark 10%); the changes are 39% off; 7 of 8 go the right way. This missed our marks.", "The dopant's share past which rock salt is lower than wurtzite, against where it first appears in films: 33% off on 4 values (mark 25%). This missed our marks. It's 49% against 35 to 40% in AlScN, 37% against 58% in ZnMgO, and 19% against 30% in AlCrN.", "Other dopants weren't checked, nor the effects of vacancies or strain.", "VASP's r²SCAN+rVV10 differs by 1% on 7 energies (of 339 meV per formula unit on average).", "In undoped crystals, on 33 energies (of 350 meV per formula unit on average), the differences from the RPA are 3% for r²SCAN+rVV10, 5% for r²SCAN, 9% for PBEsol, 6% for LDA and 4% for HSE06.", "A doped cell's stress-free phases are searched twice, the second time harder. So a lower form may remain.", "Another quasi-random arrangement of the dopants changed 36 energies between phases by 5% on average, and 27 meV per formula unit at most."], "energy_over_the_wurtzite_phase_meV_per_formula_unit": {"layered hexagonal (held flat)": {"r²SCAN+rVV10": 424.5, "r²SCAN": 423.1, "PBEsol": 409.0, "LDA": 428.4, "HSE06": 432.9, "methods_agree_on_the_sign": "yes"}}, "lowest_of_these": {"r²SCAN+rVV10": "wurtzite", "r²SCAN": "wurtzite", "PBEsol": "wurtzite", "LDA": "wurtzite", "HSE06": "wurtzite"}, "changes": {"from": "GaN with In on 33.3% of the cation sites, as a (0001) film at 0% biaxial strain", "the layered hexagonal (held flat) phase's energy over the wurtzite phase's, in meV per formula unit": {"r²SCAN+rVV10": -95.3, "r²SCAN": -86.1, "PBEsol": -88.8, "LDA": -95.9, "HSE06": -87.1, "methods_agree_on_the_sign": "yes"}, "the wurtzite phase's gap, in eV": {"r²SCAN+rVV10": -0.13, "r²SCAN": -0.13, "PBEsol": -0.12, "LDA": -0.11, "HSE06": -0.14, "methods_agree_on_the_sign": "yes"}, "the wurtzite phase's last filled and first empty levels, in eV": {"HSE06": [0.02, -0.12]}}, "phases": {"wurtzite": {"search": "PET-MAD relaxed 17 starts, of which 17 kept this phase, and r²SCAN+rVV10 refined 1.", "r²SCAN+rVV10": {"a_A": 3.361, "c_A": 5.283, "c_over_a": 1.572, "mean_u": 0.3835, "least_and_most_buckling_of_a_column_A": [0.47, 0.71], "volume_per_cation_site_A3": 25.85, "by_element": {"Ga": {"coordination": 4.0, "bond_A": 1.979, "bader_charge_e": 1.65}, "In": {"coordination": 4.0, "bond_A": 2.15, "bader_charge_e": 1.56}, "N": {"coordination": 3.8, "bond_A": 2.019, "bader_charge_e": -1.62}}, "mean_stress_in_the_plane_GPa": 6.9}, "r²SCAN": {"a_A": 3.37, "c_A": 5.297}, "PBEsol": {"a_A": 3.365, "c_A": 5.295}, "LDA": {"a_A": 3.333, "c_A": 5.248}, "gap_eV": {"r²SCAN+rVV10": 1.17, "r²SCAN": 1.17, "PBEsol": 0.79, "LDA": 0.97, "HSE06": 1.97}}, "layered hexagonal (held flat)": {"r²SCAN+rVV10": {"a_A": 3.361, "c_A": 5.033, "c_over_a": 1.497, "mean_u": 0.5, "least_and_most_buckling_of_a_column_A": [0.0, 0.0], "volume_per_cation_site_A3": 24.62, "by_element": {"Ga": {"coordination": 3.3, "bond_A": 1.899, "bader_charge_e": 1.68}, "In": {"coordination": 3.8, "bond_A": 2.112, "bader_charge_e": 1.63}, "N": {"coordination": 3.1, "bond_A": 1.941, "bader_charge_e": -1.66}}, "mean_stress_in_the_plane_GPa": -8.0}, "r²SCAN": {"a_A": 3.37, "c_A": 5.087}, "PBEsol": {"a_A": 3.365, "c_A": 5.058}, "LDA": {"a_A": 3.333, "c_A": 5.003}, "gap_eV": {"r²SCAN+rVV10": 1.38, "r²SCAN": 1.34, "PBEsol": 0.96, "LDA": 1.2, "HSE06": 2.17}, "last_filled_and_first_empty_levels'_shifts_from_the_wurtzite_phase_eV": {"HSE06": [0.04, 0.24]}}}, "r²SCAN+rVV10_structure_of_the_wurtzite_phase": {"cell_A": [[10.084, 0.0, 0.0], [0.0, 11.644, 0.0], [0.0, 0.0, 10.567]], "fractional_positions": {"Ga": "0.9979 0.0082 0.9986; 0.1641 0.2462 0.0001; 0.9974 0.1612 0.2490; 0.9943 0.0063 0.5009; 0.1566 0.2516 0.5010; 0.9952 0.1683 0.7501; 0.1609 0.4134 0.7515; 0.9952 0.6718 0.2585; 0.1584 0.9236 0.2524; 0.9925 0.4970 0.5080; 0.9944 0.6674 0.7451; 0.1580 0.9200 0.7508; 0.3319 0.1671 0.2563; 0.5052 0.4111 0.2521; 0.5088 0.2493 0.4944; 0.3373 0.4963 0.0024; 0.5033 0.7465 0.9967; 0.5060 0.9197 0.2551; 0.5112 0.7516 0.5048; 0.5054 0.9132 0.7468; 0.8327 0.2470 0.9957; 0.6702 0.1622 0.2565; 0.6727 0.9988 0.5012; 0.8334 0.2484 0.5033; 0.6733 0.1638 0.7435; 0.8325 0.4144 0.7483; 0.6630 0.4995 0.9972; 0.8368 0.9206 0.2571; 0.6737 0.5007 0.5044; 0.8314 0.7510 0.5045; 0.6727 0.6686 0.7484; 0.8375 0.9201 0.7445", "In": "0.1634 0.4118 0.2474; 0.9972 0.4947 0.9919; 0.1612 0.7532 0.0009; 0.1601 0.7541 0.4974; 0.3334 0.9972 0.0040; 0.5030 0.2525 0.0051; 0.3359 0.0010 0.4938; 0.3304 0.1650 0.7429; 0.5055 0.4154 0.7464; 0.3372 0.6711 0.2449; 0.3343 0.4954 0.4959; 0.3332 0.6695 0.7514; 0.6694 0.9996 0.9989; 0.8313 0.4118 0.2515; 0.8325 0.7541 0.9969; 0.6680 0.6686 0.2515", "N": "0.9967 0.0016 0.1875; 0.1637 0.2342 0.1870; 0.9950 0.1680 0.4376; 0.1490 0.4125 0.4491; 0.9987 0.0059 0.6872; 0.1504 0.2535 0.6865; 0.9987 0.1709 0.9380; 0.1785 0.4077 0.9403; 0.9971 0.5152 0.1932; 0.1535 0.7596 0.2062; 0.9843 0.6582 0.4442; 0.1498 0.9291 0.4349; 0.9974 0.4995 0.6961; 0.1519 0.7577 0.7006; 0.9973 0.6641 0.9257; 0.1522 0.9270 0.9352; 0.3348 0.0001 0.2113; 0.5028 0.2443 0.2087; 0.3313 0.1838 0.4428; 0.5184 0.4123 0.4393; 0.3328 0.9834 0.6975; 0.5144 0.2409 0.6792; 0.3247 0.1715 0.9447; 0.5001 0.4266 0.9465; 0.3459 0.4910 0.1899; 0.5049 0.7672 0.1800; 0.3481 0.6756 0.4493; 0.5169 0.9115 0.4401; 0.3198 0.4924 0.6965; 0.5149 0.7530 0.6891; 0.3410 0.6606 0.9568; 0.5015 0.9034 0.9308; 0.6699 0.0004 0.2033; 0.8330 0.2358 0.1840; 0.6720 0.1633 0.4425; 0.8320 0.4128 0.4549; 0.6698 0.9990 0.6891; 0.8340 0.2495 0.6893; 0.6756 0.1711 0.9283; 0.8177 0.4079 0.9356; 0.6566 0.4946 0.1822; 0.8437 0.7611 0.1999; 0.6701 0.6650 0.4540; 0.8356 0.9169 0.4447; 0.6810 0.5076 0.6885; 0.8339 0.7543 0.6914; 0.6589 0.6603 0.9357; 0.8470 0.9260 0.9283"}}, "run_times": ["one phase's search with PET-MAD, and its r²SCAN+rVV10 relaxations in our DFT code (96 atoms): 181 s on 4 vCPUs (AMD EPYC).", "one phase's search with PET-MAD, and its r²SCAN+rVV10 relaxations in our DFT code (96 atoms): 119 s on 8 vCPUs (AMD EPYC).", "one phase's r²SCAN+rVV10 relaxations in our DFT code as a clamped film, with starts and steps from PET-MAD (96 atoms): 202 s on 8 vCPUs (Intel Xeon).", "one route's r²SCAN+rVV10 relaxations and elastic bands in our DFT code, with starts and steps from PET-MAD (96 atoms): 608 s on 8 vCPUs (AMD EPYC).", "r²SCAN+rVV10 single points in our DFT code, with a search for lower electronic states and Bader charges (96 atoms): 288 s on 8 vCPUs (AMD EPYC).", "the phases, bands and saddle relaxed again in r²SCAN, in our DFT code, with steps from PET-MAD (96 atoms): 540 s on 8 vCPUs (AMD EPYC).", "r²SCAN single points in our DFT code, with a search for lower electronic states (96 atoms): 196 s on 8 vCPUs (Intel Xeon).", "the phases, bands and saddle relaxed again in PBEsol, in our DFT code, with steps from PET-MAD (96 atoms): 442 s on 8 vCPUs (Intel Xeon).", "PBEsol single points in our DFT code, with a search for lower electronic states (96 atoms): 265 s on 8 vCPUs (Intel Xeon).", "the phases, bands and saddle relaxed again in LDA, in our DFT code, with steps from PET-MAD (96 atoms): 447 s on 8 vCPUs (Intel Xeon).", "LDA single points in our DFT code, with a search for lower electronic states (96 atoms): 155 s on 8 vCPUs (Intel Xeon).", "HSE06 single points in our DFT code, with a search for lower electronic states (96 atoms): 3,778 s on 16 vCPUs (Intel Xeon)."]}